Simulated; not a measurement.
{"guest": "S", "face": "RhAl(110)", "about": "S in place of Rh, from the face inwards. That bears on whether it gathers at the face of a growing film of RhAl, or is buried in it. The face was cut from the crystal with a = 2.99 Å, with Al and Rh outermost.", "method": "Plane-wave PAW DFT in VASP 6.6.1, with its usual datasets at 450 eV. rev-vdW-DF2 made the structures, from the proposals of the learned potential PET-MAD. RPBE, BEEF-vdW and r²SCAN+rVV10 are single points on those, with all lengths scaled to each one's own lattice. The face is an ideal one, in a small cell with no other defect, and energies are electronic unless they say otherwise. The slab is Al36Rh36, 10.7 Å thick with its lowest 24 atoms held, in a cell of 0.76 nm² by 24.1 Å. Its k-mesh is 3×3 for structures and 4×4 shifted for energies, which are extrapolated from a Gaussian smearing of 0.2 eV, and have a dipole correction. The slab's runs have no spin, and each state was tested for a magnet from one start in rev-vdW-DF2. Against rev-vdW-DF2's, lengths are +1.1% in RPBE, +0.7% in BEEF-vdW, -0.5% in r²SCAN+rVV10. The guest is counted from H2S less H2, in the gas, and the atom that it replaces from solid Rh, which needn't be in equilibrium with this compound.", "search": "One Rh atom was replaced in each of 3 of its planes. At each site, PET-MAD relaxed 32 starts up to 1.5 Å off the site, and DFT the lowest one or two that stayed within 2.4 Å of it and left the other atoms on theirs. Any structure in which whole planes of the film had slid was set aside, even if lower, since these values are for the unfaulted film. The guest may be lower between the atoms, on top of the face, or where a neighbour has filled the site, none of which is sought here, and nor is any barrier.", "known_errors": ["Our check against measurements, mostly quoted ones, had only lone atoms in pure metals, with no halogen and only two on a lattice site. It added the interstitials' zero-point energies. For the deepest H's energy against the enthalpy of solution in the bulk, in 14 cases (H), rev-vdW-DF2 was off by a mean 0.11 eV (24% of their mean size), and by 21% in the changes between them, which met our mark. The first figure is 42% in RPBE, 52% in BEEF-vdW and 23% in r²SCAN+rVV10. For the face's state against the deepest, beside the enthalpy of segregation, in 15 cases (C, S, Si and H), rev-vdW-DF2 was off by a mean 0.29 eV (23% of their mean size), and by 56% in the changes between them, which missed our mark. The first figure is 25% in RPBE, 25% in BEEF-vdW and 30% in r²SCAN+rVV10. Those on a lattice site were off by 0.70 eV (50%) and 0.75 eV (79%), against measurements that we had marked beforehand as weak.", "In random samples, the differences between a case's states and tops moved by a mean 0.01 eV (1% of their mean size) and at most 0.10 eV, in 174 cases, with two more k-points each way in rev-vdW-DF2. Lone atoms' formation energies then moved by a mean 0.01 eV (1% of their mean size) and at most 0.14 eV, in 171 cases. The Bader charges' grid wasn't tested.", "Our DFT code, a second code with its own datasets, differed on the energies between states and tops by a mean 0.02 eV (1% of their mean size) and at most 0.14 eV, in 122 cases, and in r²SCAN+rVV10 by a mean 0.02 eV (1% of their mean size) and at most 0.15 eV, in 122 cases. It didn't repeat the formation energies.", "On lattice sites, a larger slab moved those differences in rev-vdW-DF2 by a mean 0.11 eV (13% of their mean size) and at most 0.53 eV, in 18 cases, and the formation energies by a mean 0.09 eV (5% of their mean size) and at most 0.59 eV, in 20 cases.", "Between the atoms, a larger slab moved those differences in rev-vdW-DF2 by a mean 0.08 eV (4% of their mean size) and at most 0.37 eV, in 9 cases, and the formation energies by a mean 0.05 eV (4% of their mean size) and at most 0.20 eV, in 9 cases.", "With three times the starts, on the same potential, 1 of 119 states and 1 of 15 tops were new or over 0.05 eV lower."], "sites": [{"site_under_the_outermost_atoms_Å": 0.2, "the_guest_lies": "beside or over the vacancy, rather than in it", "formation_energy_eV": {"rev-vdW-DF2": 0.19, "RPBE": 0.75, "BEEF-vdW": 0.51, "r²SCAN+rVV10": 0.35, "range": "0.56 eV, 124% of their mean size", "signs": "agree"}, "energy_over_that_at_4.3_Å_eV": {"rev-vdW-DF2": -3.35, "RPBE": -3.37, "BEEF-vdW": -3.36, "r²SCAN+rVV10": -3.83, "range": "0.48 eV, 14% of their mean size", "signs": "agree"}, "in_rev-vdW-DF2": {"move_off_the_site_Å": 1.84, "height_over_the_clean_face's_outermost_atoms_Å": 1.27, "nearest_neighbours_Å": {"Rh": [2.4], "Al": [2.44, 2.44]}, "bader_charge_e": -1.11, "largest_move_of_a_film_atom_Å": 0.12, "it_and_its_neighbours_Å": "S 0.00 0.00 1.27; Rh -0.63 1.81 -0.17; Al 1.86 0.99 0.04; Al -2.08 -0.37 0.04"}}, {"site_under_the_outermost_atoms_Å": 2.3, "the_guest_lies": "beside or over the vacancy, rather than in it", "formation_energy_eV": {"rev-vdW-DF2": 2.66, "RPBE": 3.34, "BEEF-vdW": 3.1, "r²SCAN+rVV10": 3.21, "range": "0.68 eV, 22% of their mean size", "signs": "agree"}, "energy_over_that_at_4.3_Å_eV": {"rev-vdW-DF2": -0.89, "RPBE": -0.78, "BEEF-vdW": -0.77, "r²SCAN+rVV10": -0.97, "range": "0.20 eV, 23% of their mean size", "signs": "agree"}, "in_rev-vdW-DF2": {"move_off_the_site_Å": 0.97, "height_over_the_clean_face's_outermost_atoms_Å": -1.44, "nearest_neighbours_Å": {"Al": [2.4, 2.54, 2.56, 2.69], "Rh": [2.46, 2.46, 2.49]}, "bader_charge_e": -1.12, "largest_move_of_a_film_atom_Å": 0.67, "it_and_its_neighbours_Å": "S 0.00 0.00 -1.44; Al 0.38 -1.17 0.62; Rh -2.09 -0.26 -0.17; Rh 1.79 1.10 -0.17; Rh 0.77 -2.24 -2.19; Al 2.41 -0.21 -2.22; Al -1.75 -1.71 -2.21; Al -0.71 2.01 0.19"}}, {"site_under_the_outermost_atoms_Å": 4.3, "the_guest_lies": "in the site", "formation_energy_eV": {"rev-vdW-DF2": 3.54, "RPBE": 4.12, "BEEF-vdW": 3.87, "r²SCAN+rVV10": 4.18, "range": "0.64 eV, 16% of their mean size", "signs": "agree"}, "in_rev-vdW-DF2": {"move_off_the_site_Å": 0.66, "height_over_the_clean_face's_outermost_atoms_Å": -3.76, "nearest_neighbours_Å": {"Al": [2.31, 2.55, 2.58, 2.58, 2.81], "Rh": [2.57, 2.58, 2.62]}, "bader_charge_e": -1.24, "largest_move_of_a_film_atom_Å": 0.36, "it_and_its_neighbours_Å": "S 0.00 0.00 -3.76; Al 0.44 -1.26 -1.87; Al -0.64 1.79 -2.06; Rh 1.85 0.95 -2.25; Rh -2.05 -0.43 -2.25; Al 2.48 -0.40 -4.34; Al -1.67 -1.88 -4.33; Rh 0.86 -2.43 -4.28; Al 1.35 2.40 -4.32"}}], "doubts": ["Some of these results are doubtful; see the notes after them."], "notes_on_the_results": {"doubts": ["The state at 0.2 Å isn't the lowest that was found. A structure with the guest over 2.4 Å from the site lies 0.14 eV lower, in rev-vdW-DF2 on the structures' mesh, and such structures weren't sought for themselves."]}, "run_times": ["rev-vdW-DF2 single points on a crystal at several volumes in VASP, 2 runs (1 to 2 atoms): 361 to 419 s each on 16 vCPUs (AMD EPYC).", "RPBE single points on a crystal at several volumes in VASP, 2 runs (1 to 2 atoms): 27 to 28 s each on 16 vCPUs (AMD EPYC, Intel Xeon).", "BEEF-vdW single points on a crystal at several volumes in VASP, 2 runs (1 to 2 atoms): 242 to 402 s each on 16 vCPUs (AMD EPYC, Intel Xeon).", "r²SCAN+rVV10 single points on a crystal at several volumes in VASP, 2 runs (1 to 2 atoms): 82 to 111 s each on 16 vCPUs (AMD EPYC).", "a search with the learned potential PET-MAD, 4 runs (72 atoms): 47 to 81 s each on 16 vCPUs (AMD EPYC).", "rev-vdW-DF2 relaxation of a slab in VASP, with the learned potential PET-MAD choosing the steps, 7 runs (72 atoms): 860 to 2,512 s each on 16 vCPUs (AMD EPYC, Intel Xeon).", "rev-vdW-DF2 single point on a slab in VASP, with Bader's charges by critic2, 4 runs (72 atoms): 408 to 852 s each on 16 vCPUs (AMD EPYC, Intel Xeon).", "RPBE, BEEF-vdW and r²SCAN+rVV10 single points on a slab in VASP, 4 runs (72 atoms): 2,170 to 5,750 s each on 16 vCPUs (AMD EPYC).", "rev-vdW-DF2 test for spin in VASP, 4 runs (72 atoms): 1,633 to 9,857 s each on 16 vCPUs (AMD EPYC).", "rev-vdW-DF2 relaxation of a molecule, and its single points in four functionals, in VASP, 2 runs (2 to 3 atoms): 132 to 206 s each on 16 vCPUs (AMD EPYC)."]}